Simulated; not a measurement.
{"formula": "Cs4PbBr6", "space_group": "R-3c", "property": "relaxed structure and ground state", "method": {"name": "LDA", "program": "dft", "in_general": "The crystal is relaxed with density functional theory in a plane-wave PAW code, using LDA, the local density approximation, with spin. DFT starts from a learned potential's guess (PET-MAD or PET-OMat) where that lies near the starting structure, and from the starting structure too where the guess goes far. A few collinear magnetic orders are tried wherever a moment survives, and the relaxation keeps the starting symmetry unless such an order lowers it. All this is at 0 K, for perfectly ordered crystals, without zero-point energy, spin–orbit coupling, a Hubbard U or long-range dispersion forces.", "caveats": ["Spin–orbit coupling, which is left out, may narrow this gap. In our tests on 186 insulators with lead, pooled over methods from PBE and r²SCAN to hybrids and G₀W₀, it took 0.3 eV off the gap in the median, and up to 1.4.", "Its PAW files were made for PBE, and in tests two programs' LDA formation energies typically differed by 0.01 eV per atom, and by 0.02 in oxides."]}, "structure": {"cell": {"a": 13.218, "c": 16.797}, "sites": [["Cs", "6a", 0, 0, 0.25], ["Cs", "18e", 0.3775, 0, 0.25], ["Pb", "6b", 0, 0, 0], ["Br", "36f", 0.0298, 0.1967, 0.3971]], "relaxed_in": "LDA", "starting_structure": "a measured one from the Crystallography Open Database", "before_relaxation": {"space_group": "R-3c", "cell": {"a": 13.722, "c": 17.299}, "sites": [["Cs", "6a", 0, 0, 0.25], ["Cs", "18e", 0.3751, 0, 0.25], ["Pb", "6b", 0, 0, 0], ["Br", "36f", 0.029, 0.1926, 0.3985]]}}, "values": {"volume_Å3_per_atom": 38.51, "density_g_per_cm3": 4.78, "formation_energy_eV_per_atom": -1.595, "band_gap_eV": 3.6, "least_direct_gap_eV": 3.6, "magnetic_order": "none"}, "measured": ["Measured at an unlisted temperature: a = 13.722 Å and c = 17.299 Å (Chemistry of Materials, 2017; COD 4002857). The relaxed volume is 9.9% smaller. In the measured cell, the relaxed fractional coordinates put every atom within 0.06 Å of its measured place."], "notes_on_the_results": {"notes": ["Relaxed Cs₄PbBr₆: space group R-3c, 22 atoms in the primitive cell, 38.51 Å³ per atom, 4.78 g/cm³", "Neighbours: Cs1 has 6 Br at 3.46 Å [distorted CsBr₆ trigonal prism]. Cs2 has 8 Br at 3.57 to 3.67 Å. Pb has 6 Br at 2.98 Å [PbBr₆ octahedron]. Br has 1 Pb at 2.98 Å and 5 Cs at 3.46 to 3.67 Å.", "Formation energy: −1.595 eV per atom, from bcc Cs (space group Im-3m), fcc Pb (space group Fm-3m) and solid Br₂ (space group Cmce).", "Magnetism: no moments survive from a start with parallel spins.", "Band gap (LDA): 3.60 eV, direct, at Γ. Spin–orbit coupling, which is left out, may narrow this gap. In our tests on 186 insulators with lead, pooled over methods from PBE and r²SCAN to hybrids and G₀W₀, it took 0.3 eV off the gap in the median, and up to 1.4."]}, "run_times": {"this_calculation": ["The learned potential PET-MAD, first guess at the structure, which DFT may not use (22 atoms): 13 s on 4 vCPUs (AMD EPYC).", "LDA single point (22 atoms, 3×3×3 k-mesh, spin-polarised): 54 s on 4 vCPUs (Intel Xeon).", "LDA relaxation, 2 runs (22 atoms): 6 s (3×3×3 k-mesh, 5 steps) and 6 s (54 k-points, 2 steps) on 16 vCPUs (AMD EPYC).", "LDA single point with band energies (22 atoms, 3×3×3 k-mesh, bands at 24 k-points): 9 s on 16 vCPUs (AMD EPYC).", "LDA single point with band energies (22 atoms, 3×3×3 k-mesh, bands at 6 k-points): 20 s on 4 vCPUs (Intel Xeon).", "Together these used 11 vCPU-minutes."]}}